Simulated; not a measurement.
{"material": "amorphous Al₆₉Ba₁₇Hf₁₄ oxide", "nominal_atomic_percent": {"Al": 27.77, "Ba": 6.84, "Hf": 5.63, "O": 59.76}, "how_its_cells_were_made": "The learned potential PET-MAD-S 1.6 cooled 6 melts of about 101 atoms (starting temperature 3300 to 3700 K) at 72 to 82 K/ps, with its pressure corrected to DFT's, to 45% of their starting temperature, and then to 300 K in a few ps. VASP, in r²SCAN+rVV10 without spin, then relaxed each glass's atoms and volume at 0 K. Springs kept the hot anions from pairing. So fast a quench leaves more disorder than a real glass has, and the composition may really crystallise or unmix.", "cells": 6, "density": {"method": "The volume that VASP's r²SCAN+rVV10 gave after the learned potential's quench.", "known_error": "It was 4% from the measured density (root mean square) in 45 oxide glasses and dense films.", "g_per_cm3": 4.47}, "thermal_conductivity": {"method": "Calculated by the harmonic theory of Allen and Feldman, in r²SCAN+rVV10 without spin, by our plane-wave PAW DFT code. That relaxed each cell's atoms again at its volume, to 0.003 eV/Å, and found its force constants by perturbation theory, at 500 eV and Γ. They were interpolated to 4×4×4 wavevectors, with the long-ranged forces of the Born charges. A mode's diffusivity sums its couplings to the others by the heat flux, and we gave that sum's delta function a Gaussian's standard deviation of 1.2 to 1.3 meV, which is four spacings of the lower half of the modes. The modes have Bose–Einstein statistics, and the structure is frozen at every temperature. Anharmonicity, the long free paths of sound waves, any electrons' heat and a film's interfaces are left out.", "known_error": "It usually reads low, and it failed its check on films. For about 55 bulk oxide glasses at room temperature, it gave a median 0.8 of the measured value, and 0.65 to 1.1 for eight in ten. About a quarter of those were measured as diffusivities, which we multiplied by our own heat capacities. For 19 oxide and nitride films the median was 0.8 too, but that range was 0.5 to 1.6, and it predicted the changes between one laboratory's films no better than assuming none. In–Zn and In–Ga–Zn oxides read 0.45 to 0.75, and no oxide of Hf or Zr could be checked. Other temperatures are nearly unchecked, and the cold values can be much lower still, as Si₃N₄'s was at 100 K.", "numerical_tests": "In tests on three to fourteen oxide cells each, other k-points, a higher cutoff or HSE06 moved the value at 300 K by under 2%. Twice the atoms moved Al₂O₃'s by 2%, and SiO₂'s by −1 ± 8%. VASP's force constants, with our own sum, agreed within 3% in two cells.", "cautions": ["Some of these results are doubtful; see the notes after them."], "at_300_k_w_per_m_k": 0.782, "its_standard_error_over_the_cells": 0.006, "by_cell_at_300_k_w_per_m_k": {"1": 0.777, "2": 0.78, "3": 0.801, "4": 0.757, "5": 0.783, "6": 0.79}, "thermal_diffusivity_at_300_k_mm2_per_s": 0.369, "by_temperature_w_per_m_k": {"100 K": 0.351, "150 K": 0.509, "200 K": 0.628, "250 K": 0.716, "300 K": 0.782, "400 K": 0.867, "500 K": 0.917, "600 K": 0.947}, "notes_on_the_results": {"cautions": ["In cell 4, some interpolated modes away from Γ are imaginary, and are left out."]}}, "minimum_thermal_conductivity": {"method": "Cahill and Pohl's formula, for comparison, with the speeds of sound from Voigt's averages of VASP's r²SCAN+rVV10 elastic constants. For those a learned potential proposed how the ions follow a strain.", "known_error": "For about 75 oxides and nitrides, the value at 300 K was a median 1.0 times the measured one, and 0.7 to 1.6 for eight in ten. Such cells' Young's moduli average about a fifth under the measured ones, so the speeds are probably a tenth low.", "longitudinal_and_transverse_speeds_km_per_s": [5.51, 2.99], "at_300_k_w_per_m_k": 0.99, "at_high_temperature_w_per_m_k": 1.1}, "thermodynamics": {"method": "Our harmonic sums over the same r²SCAN+rVV10 modes of our DFT code, at constant volume.", "known_error": "They weren't checked against measurements. They leave out anharmonicity, expansion, the glass transition and the configurational entropy.", "heat_capacity_j_per_g_k": {"100 K": 0.183, "150 K": 0.278, "200 K": 0.358, "250 K": 0.423, "300 K": 0.474, "400 K": 0.544, "500 K": 0.586, "600 K": 0.612}, "vibrational_entropy_at_300_k_j_per_k_and_mole_of_atoms": 17.5, "zero_point_energy_mev_per_atom": 80.4}, "vibrations": {"method": "Our sums over the same harmonic r²SCAN+rVV10 modes and Allen–Feldman diffusivities of our DFT code, with the cells pooled. A participation ratio is 1 where all atoms share a mode's energy equally.", "known_error": "They weren't checked against measurements. In four cells of various glasses, VASP's wavenumbers agreed within about 5 cm⁻¹ (root mean square). So small a cell describes the lowest band poorly, and overstates a localised mode's participation ratio.", "columns": ["per cent of the modes", "their mean diffusivity in mm²/s", "per cent of the conductivity at 300 K", "their mean participation ratio at Γ", "per cent of the infrared intensity at Γ, by the Born charges of every cell"], "by_wavenumber_per_cm": {"0 to 100": [8.9, 0.48, 16.5, 0.12, 1.1], "100 to 200": [14.1, 0.406, 21.4, 0.35, 3.8], "200 to 300": [14.5, 0.43, 21.6, 0.45, 5.9], "300 to 400": [13.4, 0.397, 16.6, 0.44, 9.3], "400 to 500": [10.4, 0.313, 8.8, 0.38, 11.1], "500 to 600": [10.0, 0.262, 5.9, 0.32, 14.8], "600 to 700": [9.2, 0.234, 4.0, 0.29, 17.0], "700 to 800": [9.1, 0.224, 3.0, 0.24, 19.5], "800 to 900": [7.2, 0.224, 1.9, 0.18, 12.0], "900 to 1000": [3.1, 0.166, 0.5, 0.07, 4.9], "1000 to 1100": [0.4, 0.038, 0.0, 0.02, 0.6]}}, "dielectric_response": {"method": "Perturbation theory in r²SCAN+rVV10 by our DFT code, on a shifted 2×2×2 mesh, with the ions' part from the harmonic modes at Γ. One soft mode can dominate that part in a cell, so these are medians over every cell.", "known_error": "These weren't themselves checked against measurements. In 356 oxide cells both constants were a median 2% above those of a method in VASP, whose static constant erred by about 25% against measured oxides. That one was 1.6 to 1.8 times too high for five of nine films with much La or Zr, and only 0.4 to 0.6 of the four highest measured constants, those of Nb₂O₅, SrTa₂O₆, LaLuO₃ and a bismuth borate.", "electronic_dielectric_constant": 2.98, "static_dielectric_constant": 10.3, "mean_born_charges_e": {"Al": 2.66, "Ba": 2.66, "Hf": 4.32, "O": -1.95}}, "run_times": ["r²SCAN+rVV10 relaxation, perturbation theory with a field and Allen–Feldman sums in our DFT code, 6 runs (99 to 102 atoms): 453 to 876 s each on 16 vCPUs (AMD EPYC, Intel Xeon)."]}